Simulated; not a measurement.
{"formula": "SrCrO3", "space_group": "I4/mcm", "property": "magnetic ground state among collinear orders", "method": {"name": "r²SCAN+U (U = 1 eV on Cr)", "program": "dft", "known_error": "On oxides and halides with a U in our tests, it told rightly whether a magnet has a net moment or is an antiferromagnet in 158 of 184, missed measured ordered moments by 0.3 μB on average, and gave an order to 10 of 11 that really have none. Its competing phases and elements may have used any of our builds. Put on one zero, their energies agreed within 0.13 meV per atom in nine of ten, but about one magnetic run in fifty ended in another state."}, "notes": ["The moments are spins alone, and a site's is that within a sphere whose radius is about 0.4 of its atom's shortest bond.", "A label such as O1 counts that element's sites, in the structure's order.", "With a U, an order of the d orbitals can distort a crystal far more than it really does."], "caution": "Some of these results are doubtful; see the notes after them.", "values": {"magnetic_order": "antiferromagnetic", "kind_of_order_is_decided_in_this_method": true, "net_moment_μB_per_formula_unit": 0.0, "site_moments_μB": {"Cr": [1.62, -1.62], "O1": [0.06, -0.06]}, "list_of_orders_from_another_structure_or_filling": [{"order": "an order that has the ground state's share of opposed spins among its nearest pairs (spins opposed in half of the Cr–Cr pairs at 3.80 Å and all at 3.86 Å)", "energy_meV_per_magnetic_atom": -46}, {"order": "spins opposed in none of the Cr–Cr pairs at 3.80 Å and all at 3.86 Å", "energy_meV_per_magnetic_atom": -37}, {"order": "spins opposed in half of the Cr–Cr pairs at 3.80 Å and half at 3.86 Å", "energy_meV_per_magnetic_atom": -21}, {"order": "spins opposed in all of the Cr–Cr pairs at 3.80 Å and all at 3.86 Å", "energy_meV_per_magnetic_atom": -19.3}, {"order": "parallel spins", "energy_meV_per_magnetic_atom": 0}]}, "structure": {"cell": {"a": 5.451, "c": 7.497}, "sites": [["Sr", "4a", 0, 0, 0.25], ["Cr", "4d", 0, 0.5, 0], ["O", "4b", 0, 0.5, 0.25], ["O", "8h", 0.2452, 0.7452, 0]], "relaxed_in": "r²SCAN+U (U = 1 eV on Cr)", "starting_structure": "a calculated one from the Open Quantum Materials Database"}, "ground_state": {"method": "r²SCAN+U", "program": "dft", "energy_above_hull_meV_per_atom": 32}, "notes_on_the_results": {"notes": ["By their coarse meshes of k-points, the list's energies can be several meV off.", "The runs in the list of orders may have had another structure, spin state or filling of the orbitals than the ground state, so their energies needn't measure the coupling of its spins.", "The crystal's structure is within 0.1 Å of space group P4/mmm.", "The starting structure has space group Imma with 10 atoms in the primitive cell.", "Spins are parallel out to 3.75 Å, and opposed in all of the Cr–Cr pairs at 3.85 Å and in all at 5.38 Å. The spins form alternating (100) layers, 2.7 Å apart. The pairs that O bridges at over 140° are Cr–O–Cr at 3.75 Å (180°), all parallel; and Cr–O–Cr at 3.85 Å (180°), all opposed.", "This is the lowest state found from 13 collinear starts and from another calculation's result. The list's distances and energies, per Cr, are from rougher runs with fewer k-points, on the structure to which parallel spins first relaxed. With the two compared states relaxed and with the full k-points, this state lies 58 meV per Cr below parallel spins. The two may differ in their structure, moments or orbitals as well as their order, so that needn't be a coupling of the spins, and the lead may be smaller. The list leaves out further states. In the list, the states at −19.3 and 0 are metals.", "Parallel spins end 33 meV per Cr lower from a later start than from an earlier one, which may come from another structure, other moments or another filling of the orbitals.", "The electrons with a U may settle in several states, and this is the lowest that a search found in this cell. The orbitals with a U have less symmetry than the starting structure, and the atoms were free to follow.", "In our tests on oxides of tetravalent or pentavalent Cr, so narrow a gap in r²SCAN with a U was typically a quarter of HSE06's. So it may be several times too narrow, though the only one that we could set against measurement was too wide.", "The search for the ground state also went on from the structure and moments of another calculation of this crystal, which had ended lower than its usual starts, and whose times aren't counted here. That calculation began from its own structure, in space group I4/mcm, which may have been a measured one."]}}